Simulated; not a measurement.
{"formula": "TiO2", "space_group": "P4_2/mnm", "property": "the band gap as a Kohn–Sham gap plus an explicit derivative discontinuity", "method": {"name": "the GLLB-SC potential, starting from the crystal as relaxed in r²SCAN", "program": "GPAW 26.7.0", "run_in": "GLLB-SC", "in_general": "Kuisma and colleagues' potential (2010) models exact exchange, and jumps when an electron is added. It runs self-consistently on the ground state's structure, in any antiferromagnetic order, without spin–orbit coupling. Against measured gaps (Tran and Blaha's list, 2017), at measured cells, ours err by 0.35 eV without bias for 29 common s–p semiconductors. They average 0.8 eV too high for 19 wide-gap insulators, and 0.9 too low for four copper(I) compounds. GPAW gives the levels and the discontinuity, and our own scripts find the band edges. Any check in JDFTx uses pseudopotentials from an atomic solver of our own, since it can't read GPAW's files."}, "values": {"band_gap_in_GLLB-SC_in_eV": 3.81, "excess_of_the_least_direct_gap_over_the_band_gap_in_GLLB-SC_in_eV": 0}, "structure": {"cell": {"a": 4.597, "c": 2.953}, "sites": [["Ti", "2a", 0, 0, 0], ["O", "4f", 0.3046, 0.3046, 0]], "relaxed_in": "r²SCAN", "starting_structure": "a measured one from the Crystallography Open Database"}, "notes_on_the_results": {"notes": ["Band gap in GLLB-SC, by GPAW, on the structure that r²SCAN gave: 3.81 eV, direct, at Γ.", "The Kohn–Sham levels lie 3.08 eV apart, and the derivative discontinuity raises the empty ones by 0.73 eV.", "Band gap in r²SCAN itself, by our DFT code in the ground state: 2.22 eV, direct, at Γ."]}, "run_times": {"this_calculation": ["GPAW, GLLB-SC ground state and band-edge search (6 atoms, 144 k-points): 43 s on 16 vCPUs (AMD EPYC)."]}}